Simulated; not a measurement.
{"formula": "Cu2HfGa", "space_group": "P6_3/mmc", "property": "plasma frequency and Fermi velocity", "method": {"name": "r²SCAN", "program": "The DFT code and BoltzTraP2 26.3.1", "known_error": "In our tests on 28 metals, its plasma frequencies missed the measured ones by 13% in the median and were mostly too high, most of all in the magnets Fe and FeSn, at 1.7 and 2.6 times the measured."}, "notes": ["BoltzTraP2 interpolated the bands from 150 irreducible k-points. The sums over the Fermi surface are at 300 K, without spin–orbit coupling. The plasma frequency is Drude's, unscreened. All electrons are taken to have one mean free path λ, which isn't calculated. Correlations that make electrons heavier are left out."], "caution": "The crystal's structure or ground state is in some doubt; see the notes after the results.", "values": {"plasma_frequency_eV": 4.0, "rms_fermi_velocity_1e5_m_per_s": 4.91, "resistivity_times_mean_free_path_1e-16_ohm_m2": 16.0, "lowest_plasma_frequency_eV": 3.76, "highest_plasma_frequency_eV": 4.11, "resistivity_times_mean_free_path_along_best_axis_1e-16_ohm_m2": 14.6, "resistivity_times_mean_free_path_along_worst_axis_1e-16_ohm_m2": 16.9}, "structure": {"cell": {"a": 4.146, "c": 7.97}, "sites": [["Cu", "4f", "1/3", "2/3", 0.591], ["Hf", "2c", "1/3", "2/3", 0.25], ["Ga", "2a", 0, 0, 0]], "relaxed_in": "r²SCAN", "starting_structure": "a calculated one from the Alexandria database"}, "ground_state": {"method": "r²SCAN", "program": "dft", "energy_above_hull_meV_per_atom": 26, "magnetic_order": "none"}, "notes_on_the_results": {"notes": ["The plasma frequency is 4.11 eV in the ab plane and 3.76 along c, with a root mean square of 4.00. On their own k-mesh, these sums have 0.38 states per eV and atom at the Fermi level.", "The resistivity times λ is 16.9 × 10⁻¹⁶ Ω m² in the ab plane and 14.6 along c, with a harmonic mean of 16.0.", "The remaining notes are on the crystal's structure and ground state.", "Learned potentials relaxed some other structures of this formula and put them higher, and DFT didn't calculate them, so one may still be lower."]}, "run_times": {"this_property": ["r²SCAN single point with band energies, 2 runs (8 atoms, 500 k-points): 17 s (bands at 64 k-points) and 20 s (bands at 150 k-points) on 4 vCPUs (AMD EPYC).", "r²SCAN single point with band energies (8 atoms, 500 k-points, bands at 320 k-points): 12 s on 16 vCPUs (AMD EPYC).", "BoltzTraP2, band interpolation and Boltzmann transport, 2 runs (8 atoms, 6 bands): 4 s (64 irreducible k-points) and 4 s (150 irreducible k-points) on 4 vCPUs (AMD EPYC).", "Together these used 6.2 vCPU-minutes."]}}